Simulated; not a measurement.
{"material": "amorphous As₁₁Ge₅Se₈₄", "family": "selector and phase-change alloys", "design": {"base": "Se", "second": "Ge", "second_percent": 5, "third": "As", "third_percent": 11, "fourth": null, "fourth_percent": 0}, "nominal_atomic_percent": {"As": 11.0, "Ge": 5.0, "Se": 84.0}, "method": "One cell of this glass, which learned potentials quenched from the melt and DFT then relaxed. One cell's values scatter about the glass's. The melts were cooled under a load, which was chosen to bring six trial glasses near their measured densities. So fast a quench leaves more disorder than a real glass has, and the composition may really crystallise or unmix. VASP then calculated the cells in r²SCAN+rVV10 at one k-point, without spin. A cell counts as relaxed if no force is over 0.15 eV/Å. A learned potential proposes how the ions follow a strain or a field, and directions in which it slides are pinned. That can leave one cell's modulus a fifth too high. The moduli are Voigt's averages, an upper bound. Neighbours are counted within 0.4 Å of the sum of their covalent radii but not across four-membered rings, and their means are over the atoms. The mean bond length averages each kind of bond's median. The formation energy is from the elements' crystals and molecules, whose runs had their own cutoff and k-meshes, with no correction. The electrons' responses are plain r²SCAN's. The spectrum is of independent electrons on a finer mesh, with the empty bands raised by HSE06's shift. Tauc's line is fitted where α is 100,000 to 400,000 per cm. The index is at 1550 nm, from that spectrum alone. The index leaves out the defects' absorption, below the Tauc gap or under 0.25 eV in r²SCAN. A nearly gapless cell's index can be a fifth from the others'.", "check_against_measurements": {"summary": "Against measurements on chalcogenide films and glasses, this method's mean error, and its root-mean-square error in a change, were: density 3% low and 4% (32 cases, and 1 with no value); Young's modulus 14% low and 20% (32 cases); index 7% high and 11% (18 cases); dielectric constant κ 4% high and 24% (8 cases, and 2 with no value); Tauc gap 22% low and 29% (27 cases). Over amorphous materials of all sorts, they were 1% high and 2% for 50 bond lengths, and 1% high and 13% for 53 coordination numbers. Between like materials the Tauc gap did no better than predicting no change. There were too few cases to judge dielectric constant κ. No formation energy or thermal conductivity was compared.", "properties": {"density": {"bar": "met", "least_change_taken_as_resolved": "10%"}, "Young's modulus": {"bar": "missed, with an error in a change of 20%, against a bar of 13% and 44% for predicting no change", "least_change_taken_as_resolved": "22%"}, "refractive index": {"bar": "missed, with an error in a change of 11%, against a bar of 3.5% and 22% for predicting no change", "least_change_taken_as_resolved": "13%"}, "mean bond length": {"bar": "missed, with an error in a change of 2.7% among films, against a bar of 2% and 22% for predicting no change", "least_change_taken_as_resolved": "4%"}, "mean coordination number": {"bar": "missed, with an error in a change of 13% (15% among films), against a bar of 10% and 69% for predicting no change", "least_change_taken_as_resolved": "17%"}}, "failed": {"Tauc gap, between like materials": "an error in a change of 29%, against a bar of 9% and 24% for predicting no change"}}, "atoms_in_the_cell": {"As": 12, "Ge": 5, "Se": 86}, "density_g_per_cm3": 4.253, "youngs_modulus_gpa": 13.372, "mean_coordination": 2.233, "mean_bond_length_angstrom": 2.384, "formation_energy_ev_per_atom": 0.015, "static_dielectric_constant": 10.315, "refractive_index": 2.711, "tauc_gap_ev": 1.414, "bulk_modulus_gpa": 11.607, "shear_modulus_gpa": 5.111, "electronic_dielectric_constant": 7.241, "hse06_gap_between_levels_at_gamma_ev": 1.67, "failures": [], "structure_from_the_learned_potential": {"cubic_cell_side_angstrom": 14.596, "positions_angstrom": {"As": [[10.96, 2.451, 14.07], [12.199, 6.786, 7.096], [4.226, 9.822, 0.195], [6.709, 10.891, 3.437], [12.335, 9.57, 1.862], [10.913, 9.256, 10.147], [13.33, 7.374, 14.014], [3.666, 8.139, 6.859], [2.651, 2.536, 2.52], [6.469, 4.178, 11.638], [13.714, 11.01, 10.775], [3.912, 11.0, 10.187]], "Ge": [[6.71, 4.341, 7.404], [3.68, 8.97, 3.472], [13.037, 14.059, 11.587], [13.899, 12.416, 0.176], [5.282, 13.507, 5.389]], "Se": [[11.91, 1.364, 10.693], [11.996, 4.566, 6.151], [7.284, 12.273, 5.366], [8.723, 9.578, 3.675], [3.45, 7.291, 1.889], [12.033, 10.96, 14.519], [6.741, 6.543, 6.554], [10.988, 14.121, 7.689], [4.722, 5.15, 10.233], [3.24, 0.476, 10.582], [12.5, 3.008, 12.264], [8.974, 1.713, 12.935], [9.572, 12.539, 8.856], [7.206, 3.272, 1.834], [0.374, 2.203, 1.736], [14.103, 11.389, 3.877], [9.543, 8.318, 13.635], [14.46, 13.223, 2.357], [14.027, 2.773, 3.869], [3.519, 11.001, 2.254], [11.724, 12.104, 11.661], [12.205, 8.0, 4.983], [9.83, 6.692, 7.521], [2.078, 8.921, 5.261], [1.296, 6.692, 13.261], [0.989, 4.728, 14.581], [8.601, 3.618, 8.715], [8.213, 13.859, 10.16], [7.207, 10.619, 10.475], [12.218, 3.187, 8.059], [4.292, 4.469, 14.585], [5.183, 8.122, 12.166], [2.209, 13.0, 12.667], [1.619, 5.19, 4.823], [4.559, 6.243, 5.612], [14.253, 2.086, 7.689], [1.012, 11.2, 13.638], [9.766, 4.555, 13.974], [9.939, 14.521, 1.657], [3.877, 13.352, 14.279], [13.228, 5.063, 0.204], [0.615, 5.771, 6.836], [3.687, 2.226, 0.38], [12.616, 1.083, 4.606], [3.394, 8.674, 10.715], [11.132, 12.948, 5.705], [8.479, 5.027, 10.575], [7.086, 8.278, 10.756], [5.07, 0.95, 11.973], [14.034, 7.326, 10.067], [14.553, 8.596, 1.057], [0.611, 6.668, 3.127], [5.754, 10.853, 8.641], [12.89, 6.361, 3.439], [2.247, 12.806, 7.334], [13.531, 12.366, 5.869], [6.158, 8.523, 0.869], [6.613, 2.046, 10.587], [9.053, 0.395, 3.847], [2.164, 6.923, 8.28], [8.946, 12.479, 1.292], [5.783, 9.047, 4.621], [10.449, 2.152, 4.363], [3.295, 12.181, 5.331], [8.893, 13.986, 12.495], [9.113, 4.595, 1.637], [7.976, 9.816, 14.437], [5.243, 0.151, 3.341], [0.074, 13.148, 10.123], [0.521, 5.653, 11.219], [13.571, 0.005, 13.843], [10.992, 7.697, 0.897], [2.895, 0.215, 3.061], [1.184, 3.199, 9.083], [10.235, 11.208, 2.907], [12.655, 10.121, 8.734], [9.369, 8.832, 8.313], [6.946, 2.988, 5.475], [5.488, 4.903, 1.983], [4.615, 3.759, 8.359], [7.374, 1.067, 6.742], [2.115, 10.805, 8.565], [5.273, 0.239, 7.361], [5.491, 11.714, 13.814], [11.71, 7.026, 10.686], [1.416, 1.926, 11.048]]}}, "structure_relaxed_by_dft": {"cubic_cell_side_angstrom": 14.65, "positions_angstrom": {"As": [[11.041, 2.509, 14.177], [11.934, 6.646, 7.104], [4.142, 9.903, 0.229], [6.677, 10.922, 3.561], [12.401, 9.628, 1.974], [11.012, 9.546, 9.873], [13.268, 7.484, 14.121], [3.677, 8.023, 6.866], [2.767, 2.5, 2.653], [6.366, 4.363, 11.629], [13.931, 11.121, 10.843], [3.987, 10.978, 10.309]], "Ge": [[6.812, 4.275, 7.348], [3.605, 9.011, 3.533], [13.104, 14.151, 11.703], [13.984, 12.535, 0.195], [5.232, 13.522, 5.494]], "Se": [[11.888, 1.339, 10.815], [11.902, 4.423, 6.173], [7.282, 12.327, 5.442], [8.652, 9.537, 3.736], [3.412, 7.333, 1.921], [12.076, 11.112, 0.096], [6.726, 6.4, 6.283], [10.999, 14.238, 7.518], [4.711, 5.206, 10.01], [3.248, 0.562, 10.547], [12.535, 3.04, 12.294], [9.072, 1.705, 13.05], [9.626, 12.713, 8.848], [7.31, 3.392, 2.111], [0.447, 2.33, 1.983], [14.083, 11.364, 3.666], [9.554, 8.434, 13.656], [14.565, 13.305, 2.384], [14.26, 2.61, 4.226], [3.416, 11.042, 2.331], [11.87, 12.139, 11.739], [11.83, 7.795, 4.942], [9.585, 6.869, 7.702], [2.034, 8.873, 5.332], [1.286, 6.819, 13.234], [1.016, 4.978, 0.013], [8.73, 3.86, 8.751], [8.358, 13.986, 10.294], [7.341, 10.738, 10.361], [12.211, 3.129, 8.121], [4.389, 4.513, 0.081], [5.576, 8.116, 12.02], [2.319, 13.117, 12.855], [1.355, 5.179, 4.981], [4.475, 6.114, 5.553], [14.294, 2.111, 7.768], [1.045, 11.317, 13.734], [9.765, 4.57, 14.111], [10.204, 14.219, 1.413], [3.992, 13.386, 14.487], [13.287, 5.144, 0.2], [0.41, 5.904, 6.985], [3.751, 2.277, 0.471], [12.781, 0.859, 4.617], [3.644, 8.573, 10.72], [10.894, 12.926, 5.602], [8.435, 5.181, 10.682], [7.354, 8.376, 10.487], [5.038, 1.01, 11.991], [14.098, 7.433, 10.002], [14.563, 8.654, 1.116], [0.379, 6.618, 3.321], [5.745, 11.024, 8.663], [12.694, 6.233, 3.4], [2.22, 12.794, 7.506], [13.16, 11.97, 5.716], [5.813, 8.304, 0.91], [6.665, 2.156, 10.765], [9.263, 0.741, 3.299], [2.125, 6.92, 8.338], [8.881, 12.356, 1.214], [5.697, 9.063, 4.697], [11.016, 2.175, 3.566], [3.25, 12.181, 5.479], [9.084, 14.023, 12.611], [9.211, 4.7, 1.753], [7.865, 9.668, 14.635], [5.29, 0.001, 3.38], [0.178, 13.308, 10.293], [0.422, 5.747, 11.219], [13.648, 0.079, 13.954], [11.018, 7.712, 0.816], [2.97, 0.13, 2.972], [1.164, 3.305, 9.118], [10.124, 11.185, 2.957], [12.955, 10.35, 8.726], [9.865, 9.184, 7.687], [7.322, 2.695, 5.644], [5.549, 4.963, 2.098], [4.729, 3.619, 8.297], [7.471, 0.852, 7.097], [2.151, 10.772, 8.721], [5.237, 0.218, 7.451], [5.573, 11.699, 13.995], [11.734, 7.363, 10.651], [1.445, 2.01, 11.071]]}}, "run_times": ["melt and quench on a learned NEP in LAMMPS, and an anneal on PET-MAD-S 1.6, 6 runs (97 to 104 atoms): 805 to 894 s each on 4 vCPUs (AMD EPYC).", "r²SCAN+rVV10 relaxation in VASP, 6 runs (97 to 104 atoms): 435 to 1,487 s each on 16 vCPUs (AMD EPYC, Intel Xeon).", "r²SCAN response to a field in VASP, 4 runs (97 to 104 atoms): 1,199 to 3,640 s each on 16 vCPUs (AMD EPYC, Intel Xeon).", "r²SCAN+rVV10 force constants in VASP, 4 runs (97 to 104 atoms): 363 to 674 s each on 16 vCPUs (AMD EPYC, Intel Xeon).", "r²SCAN+rVV10 elastic constants in VASP, 6 runs (97 to 104 atoms): 685 to 1,246 s each on 16 vCPUs (AMD EPYC, Intel Xeon).", "HSE06 levels in VASP, 4 runs (97 to 104 atoms): 253 to 262 s each on 16 vCPUs (AMD EPYC, Intel Xeon).", "r²SCAN optical spectrum in VASP, 4 runs (97 to 104 atoms): 484 to 869 s each on 16 vCPUs (AMD EPYC, Intel Xeon)."]}